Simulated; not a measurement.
{"formula": "BaLaAgSe2S", "space_group": "Cmcm", "property": "point defect", "of": {"defect": "F on S's site"}, "method": {"name": "HSE06 supercell at one k-point, with the atoms held where r²SCAN+rVV10 left them after a search in PBEsol, and corrected for its size", "program": "VASP 6.6.1, with our DFT code for the band gap and the permittivities, and pydefect 0.10.1 for the correction"}, "notes": ["Charges from +1 to −1 were calculated, in a supercell of 48 atoms whose images lie 9.6 Å apart. There, at one mean-value k-point, away from Γ, VASP relaxed 13 defect structures with PBEsol, and then, with r²SCAN+rVV10, the best at each charge that the defect held. A relaxation stops, often at its first step in the second functional, once it is predicted to gain under 4 meV more in the first or 8 meV in the second, and that gain is counted. One that runs out of steps may have up to 50 meV left. The size correction (after Kumagai and Oba) uses a static permittivity of 12.4 to 15.5 by axis.", "Only the nearest neighbours are listed, so longer bonds may be left out.", "The remaining notes are on the crystal's structure and ground state.", "r²SCAN+rVV10 puts Cu's and Ag's filled d levels too high, so such a compound's gap is typically 0.6 to 1.1 eV too narrow, and can close."], "caution": "Some of these results are doubtful; see the notes after them.", "structure": {"cell": {"a": 4.343, "b": 14.02, "c": 10.804}, "sites": [["Ag", "4c", 0, 0.4732, 0.25], ["Ba", "4c", 0, 0.7399, 0.25], ["La", "4a", 0, 0, 0], ["Se", "8f", 0, 0.3567, 0.0588], ["S", "4c", 0, 0.0755, 0.25]], "relaxed_in": "r²SCAN+rVV10", "starting_structure": "a calculated one from the Open Quantum Materials Database"}, "values": {"host_band_gap_eV": 2.31, "stable_charges": null, "transition_levels": [{"charges": "+1/-1", "above_valence_band_eV": null, "below_conduction_band_eV": null}]}, "ground_state": {"method": "r²SCAN+rVV10", "program": "our DFT code", "energy_above_hull_meV_per_atom": 0, "magnetic_order": "none"}, "notes_on_the_results": {"notes": ["VASP then ran HSE06 on four of the defect's structures and on the perfect cell, with the atoms held. Those are the states that were stable in r²SCAN or might become so, and the hybrid hasn't tested any other charge. The valence-band top is the perfect cell's highest level, moved by r²SCAN's step from its k-point to the true top, and the gap of 2.3 eV is HSE06's by our DFT code.", "As the Fermi level rises through the gap, the defect's charge seems to go from +1 to −1. (+1/−1) isn't settled: at a charge of 0, the study in r²SCAN, with self-interaction taken out, traps its electron, and the hybrid binds it less than that study does, and by under 0.6 eV if at all, on a structure from that study. Whatever that state's energy, the charges +1 and −1 cross 2.06 eV above the valence-band top and 0.25 eV below the conduction-band bottom, so the donor level is at least that deep. The charge of −1 may not be stable at all, since the state at a charge of 0 may lie lower.", "Counting from the valence-band top, the study from r²SCAN+rVV10's energies, in the same gap, has (+1/0) at 1.84 eV; (0/−1) at 2.00 eV. That study's energy at a charge of 0 isn't plain r²SCAN's, whose self-interaction tends to spread a carrier. The trapped electron's energy is taken from its orbital, as calculated in the same structure without that carrier. Not all of that study's levels are settled.", "At a charge of +1, it has 1 La at 2.44 Å and 2 Ba at 2.79 to 2.89 Å, where S had 2 Ag at 2.60 Å, 2 La at 2.90 Å and 2 Ba at 3.17 Å (of which 2 Ag are now 3.25 to 3.28 Å away and 1 La is now 3.50 Å away), and lies 0.6 Å off the site. At a charge of −1, it has 1 La at 2.43 Å and 2 Ba at 2.60 Å, where S had 2 Ag at 2.60 Å, 2 La at 2.90 Å and 2 Ba at 3.17 Å (of which 2 Ag are now 3.20 to 3.23 Å away and 1 La is now 4.44 Å away), and lies 1.4 Å off the site, and 2 Ag atoms have moved 0.8 to 0.9 Å off their sites.", "With self-interaction taken out, the study in r²SCAN traps an electron 0.47 eV from the conduction-band bottom, at a charge of 0. Methods can differ by half an eV or more on such a carrier, even on one structure.", "Much of the conduction-band bottom lies on La, whose 4f levels r²SCAN+rVV10 misplaces, so the defect's levels are less sure than usual.", "These further numbers aren't settled. A state at a charge of 0 isn't counted, since a carrier is bound less than in r²SCAN with its self-interaction taken out. If it is counted, then by HSE06's own states, at +1, 0 and −1, the metastable (+1/0) lies 0.14 eV below the conduction-band bottom."], "on_the_method": {"known_error": "Twenty donors' levels were 0.13 eV from measured ones on average, but the eight deeper than 0.1 eV were 0.3 off and the worst 1.2."}}, "run_times": {"this_property": ["Our DFT code, r²SCAN single point, 2 runs (12 atoms): 12 s (48 k-points) and 18 s (144 k-points) on 4 vCPUs (AMD EPYC).", "Our DFT code, r²SCAN single point with band energies (12 atoms, 48 k-points, bands at 52 k-points): 10 s on 16 vCPUs (AMD EPYC).", "Our DFT code, r²SCAN single point with band energies, 2 runs (12 atoms, 48 k-points): 13 s (bands at 16 k-points) and 14 s (bands at 8 k-points) on 4 vCPUs (AMD EPYC).", "Our DFT code, HSE06 single point with band energies (12 atoms, 48 k-points, bands at 2 k-points): 4.6 min on 16 vCPUs (Intel Xeon).", "Our DFT code, r²SCAN single point with band energies (12 atoms, 81 k-points, bands at 4 k-points): 21 s on 4 vCPUs (Intel Xeon).", "Our DFT code, r²SCAN DFPT Γ-point phonons, permittivity and Born charges with their ground state (12 atoms, 48 k-points, further k-points of its own for the field's response): 55 s on 16 vCPUs (AMD EPYC).", "pydefect, finite-size charge corrections, 17 runs: 2 to 5 s each on 4 vCPUs, summing to 47 s.", "Its runs, timed or not, include those on the perfect crystal, and the semilocal search for the defect's structures."]}}